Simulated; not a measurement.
{"formula": "CsF·2H2O", "space_group": "Pmc2_1", "property": "band gap", "method": {"name": "HSE06, without phonons or spin–orbit coupling, but for the values that name the coupling", "program": "dft"}, "notes": ["Coordinates of k are in the reciprocal axes of the conventional cell."], "structure": {"cell": {"a": 4.314, "b": 5.827, "c": 8.589}, "sites": [["Cs", "2a", 0, 0.1121, 0], ["O", "2a", 0, 0.332, 0.3135], ["O", "2b", 0.5, 0.2246, 0.6494], ["H", "2b", 0.5, 0.3115, 0.747], ["H", "2b", 0.5, 0.3446, 0.5694], ["H", "4c", 0.1824, 0.4135, 0.3534], ["F", "2b", 0.5, 0.4523, 0.9212]], "relaxed_in": "r²SCAN+rVV10", "starting_structure": "a guess, made by putting other elements into another crystal's structure, and relaxing or resizing it with learned potentials"}, "values": {"band_gap_eV": 7.13, "gap_type": "indirect", "valence_top_at": "zone-boundary point k = (0.5, 0.5, 0)", "conduction_bottom_at": "Γ", "least_direct_gap_eV": 7.22, "least_direct_gap_at": "Γ", "band_gap_with_spin_orbit_eV": 7.13}, "ground_state": {"method": "r²SCAN+rVV10", "program": "dft", "energy_above_hull_meV_per_atom": 7, "band_gap_eV": 5.8, "magnetic_order": "none"}, "notes_on_the_results": {"notes": ["Spin–orbit coupling doesn't change the gap in r²SCAN on this structure, and so is taken not to change HSE06's."], "on_the_method": {"known_error": "In our tests on 19 crystals other than halides to which it gave over 6 eV, HSE06 missed the measured gap, mostly an edge of absorption, by 0.65 eV on average, and was usually too narrow."}}, "run_times": {"this_property": ["HSE06 single point (16 atoms, 32 k-points): 14 s on 16 vCPUs (Intel Xeon).", "r²SCAN single point, 2 runs (16 atoms): 10 s (48 k-points) and 19 s (180 k-points) on 4 vCPUs (Intel Xeon).", "r²SCAN single point with band energies (16 atoms, 48 k-points, bands at 71 k-points): 11 s on 16 vCPUs (Intel Xeon).", "r²SCAN single point with band energies (16 atoms, 48 k-points, bands at 14 k-points): 12 s on 4 vCPUs (Intel Xeon).", "r²SCAN+SOC single point with band energies (16 atoms, 48 k-points, with a search for the band edges over many further k-points): 41 s on 16 vCPUs (Intel Xeon).", "Together these used 20 vCPU-minutes.", "Of these, the runs added for a study of the band edges with spin–orbit coupling (methods run: r²SCAN, r²SCAN+SOC) used 17 vCPU-minutes.", "A calculation may also rest on runs that weren't added for it."]}}